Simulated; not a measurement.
{"film": "amorphous In–Zn oxide (In:Zn = 1:2)", "defect": "an added O₂ molecule", "series": "O₂ molecules in amorphous In–Zn oxide (In:Zn = 1:2), from site to site", "method": "Plane-wave PAW DFT in our DFT code, at the one k-point (¼, ¼, ¼) and at the film's own fixed lattice. r²SCAN found the structures, with the middle of a smooth cutoff at 330 eV in the searches and then at 540 eV. HSE06, DD-PBE0 and HISS are single points at those structures, at 510 eV. DD-PBE0 has 1/ε∞ = 0.249 of exact exchange, by the film's calculated ε∞, and HISS is a double range-separated hybrid. An even number of electrons was relaxed without spin, and then tested for a lower magnetic state in r²SCAN, but not in the hybrids. \"HSE06, relaxed\" is no single point, but has each structure converged again in HSE06. At each charge DFT relaxed starting structures about the site. Where a first round of those gave a form of the wanted sort, with an even number of electrons, a learned potential proposed more. The lowest form of that sort was taken, which needn't be the lowest in the cell. Where hops were searched, it then settled, step by step, into any lower minimum that it reaches with its charge kept, either over less than 0.2 eV or, if that minimum is no hop away, by a way no higher than its lowest hop. The film wasn't annealed about it. The two added O stay bonded: as a molecule at 0, a superoxide at −1 and a peroxide at −2. Unlike other even forms, the molecule was relaxed with spin, as a triplet, and has to keep at least 1.4 of its spin of 2 on its own atoms. Two separate added O may lie lower, and so may the charge −4, as two oxide ions. The first starts lay within about 3.5 Å of the chosen O, and were followed wherever they relaxed to. No dispersion correction was added, which would lower a molecule's energy in the film. Its turning and rattling are treated as harmonic vibrations, which is crude in a wide void. A formation energy has the Fermi level at the same method's conduction edge, counts O from ½O₂ at rest, and has Kumagai and Oba's correction for a charge's images. A level (q/q′) is the Fermi level at which those charges' lowest forms tie. Unless they say otherwise, levels are counted from the same method's conduction edge in the perfect cell, with its atoms at rest, so a positive one is in the band. The valence edge is that cell's highest filled level, and a level under it means that the holes would rather be in the band. Two charges' forms may lie at different places, and what is calculated from both then includes the energy of that move. The edges are from a 2×2×2 mesh through Γ. Electrons that spread over more than a quarter of the atoms are the band's, and give no value. Atoms' charges and spins, lengths and harmonic wavenumbers are r²SCAN's, the last with all but the defect's own atoms held. A free energy adds the ideal gases, those atoms' modes and an O₂'s spin states, less the chosen O's three modes for each O of the film that those atoms include or replace, and no other change in the film's vibrations or edges. To see whether the glass itself had relaxed, each of r²SCAN's forms was undone and relaxed, which can miss a gain. A form one hop away wasn't, and may include one. It's the end of a hop that was recorded, and others may end lower. In, Ga and Zn count as bonded to O, F or N within 2.65, 2.35 and 2.5 Å, and to Cl within 0.35 more. Two anions are bonded within 2.1 Å, or 2.3 with Cl. A metal's count of O leaves out an added O₂. Its bond to O is broken or made if it passes that length by 0.15 Å on both sides. Coordinates are in Å from the middle of the defect's anions, or from the O that has most of a lone hole, as are a form's distances to the chosen site and to other forms. The film's change leaves out any atom that is added or taken out, with its bonds.", "film's_making": "The film is modelled by 7 cubic, periodic and stoichiometric cells of 156 atoms, with no surface and no hydrogen of their own. A learned potential cooled each from a melt, at 10 K/ps from 1,900 to 700 K, at no pressure. 1 more of this film's cells was dropped for beginning to crystallise. r²SCAN relaxed the cells to zero pressure, though a cube keeps a shear stress of about 1 GPa, and aged them: it put a vacancy (neutral, and +2) or a proton at each O, or a hydride beside each metal atom, relaxed, undid that and relaxed again, and kept any form that was over 0.04 eV lower with no O–O or metal–metal bond. A wider search can still find lower ones. A sputtered or ALD film isn't made so, and its structure may differ.", "known_errors": "At 30 sites of ten such defects in three compositions, r²SCAN's search was repeated with up to twice the starts and other random shakes. Of their 55 forms, 51 kept their energy within 0.05 eV. The other four differed by 0.3 to 0.5 eV (20 to 35% of r²SCAN's mean gap), two each way, so a search can miss a lower form. In cells four times as large, relaxed again in r²SCAN at the lower cutoff and with no new search, 55 formation energies moved by 0.13 eV, and 39 levels by 0.12 (root mean squares; both about 9% of that gap). Those of charged added O, of two holes and of two trapped electrons moved by up to 0.5. At the same structures, 16 r²SCAN levels differed in VASP by 0.04 eV, and 47 formation energies by 0.08 (root mean squares; 3 and 6% of that gap). From each method's conduction edge, 27 two-electron levels of added O, and of N, F or Cl in an O's place, lay on average 0.60 eV higher in r²SCAN than in the RPA with G₀W₀'s edge, and 0.42 higher in HSE06 (20 and 14% of G₀W₀'s gap). DD-PBE0's and HISS's differed from the RPA's by 2 and 4% of it (root mean squares).", "lab_check": "No energy or level of this defect in an amorphous film was compared with a measurement, so those and their trends with composition are unchecked. We found no sound measured energy of a peroxide of In, Ga or Zn. In crystals, the enthalpies of making Li₂O₂, SrO₂ and BaO₂ from their metals' oxides and O₂ were compared with measured ones, at 298 K and with r²SCAN's harmonic modes. HSE06's were too high by 0.29 eV for each added O (a root mean square; 49% of their size), which misses our bar of 0.2 eV, DD-PBE0's by 49%, HISS's by 41% and r²SCAN's by 27%. HSE06's changes between metals were off by 17% of the measured changes, within our bar of 50%. HSE06's gap of amorphous InGaZnO₄ is 21% under measured ones, and DD-PBE0's and HISS's are 8 to 9% over.", "cell": {"atoms": "In24 Zn48 O84", "side_Å": 12.44, "film's_density_g/cm³": 6.17}, "site": "cell 3, site 130, an O that was chosen beside its cell's widest void", "cell's_gap_eV": {"r²SCAN": 0.9, "HSE06": 1.99, "DD-PBE0": 2.67, "HISS": 2.89, "HSE06, relaxed": 2.07}, "calculated_static_permittivity_in_the_correction": 14.1, "charges": [{"charge": "0", "starting_structures": "27, of which 10 shared their charge with a band, or had another spin on the molecule", "it_is": "a triplet O₂ molecule", "bonds": ["O–O at 1.227 Å"], "its_anions": [{"atom": "O", "its_metals_(and_how_many_O_each_has)": "Zn at 2.17 Å (3 O), Zn at 2.43 Å (4 O)", "Bader_charge_e": -0.15, "spin": 0.8}, {"atom": "O", "its_metals_(and_how_many_O_each_has)": "none", "Bader_charge_e": -0.1, "spin": 0.84}], "from_the_chosen_site_Å": 2.82, "film's_change": {"furthest_move": "Zn by 0.31 Å", "bonds_broken": "1 Zn–O"}, "atoms_within_3.5_Å_xyz": "O -0.05 -0.57 -0.21; O 0.05 0.57 0.22; Zn -2.11 -0.93 -0.76; O 0.94 1.43 -2.03; Zn 1.48 -2.03 0.99; O 2.59 -0.95 -0.30; Zn 2.51 0.86 -1.01; O -1.53 -1.56 1.82; O 1.33 -0.81 2.57; O -0.53 2.11 2.12; O -1.74 -0.11 -2.49; O -3.02 0.31 0.37; Zn -0.31 2.73 -1.39; In 1.56 1.38 2.36; O 0.09 -3.30 0.12; Zn 0.02 0.37 -3.35; O 2.53 2.16 0.53", "its_own_atoms'_wavenumbers_cm⁻¹": [1393, 274, 215, 194, 159, 140], "formation_energy_eV": {"r²SCAN": 0.69, "HSE06": 1.3, "DD-PBE0": 1.29, "HISS": 1.23, "HSE06, relaxed": 1.25}, "to_add_for_a_free_energy_eV": {"against": "0.2 bar of O₂", "100 °C": 0.66, "250 °C": 0.91}}, {"charge": "−1", "starting_structures": "14, of which 2 shared their charge with a band, or had another spin on the molecule", "it_is": "a superoxide ion", "bonds": ["O–O at 1.339 Å"], "its_anions": [{"atom": "O", "its_metals_(and_how_many_O_each_has)": "Zn at 2.03 Å (3 O), Zn at 2.27 Å (4 O)", "Bader_charge_e": -0.37, "spin": 0.49}, {"atom": "O", "its_metals_(and_how_many_O_each_has)": "Zn at 2.15 Å (4 O), Zn at 2.37 Å (4 O)", "Bader_charge_e": -0.45, "spin": 0.38}], "from_the_chosen_site_Å": 4.64, "film's_change": {"furthest_move": "O by 0.27 Å"}, "atoms_within_3.5_Å_xyz": "O -0.19 0.26 0.59; O 0.19 -0.26 -0.59; Zn -2.21 0.42 0.56; Zn 2.26 -0.83 -0.50; Zn 1.08 -0.71 2.20; Zn -0.29 1.56 -2.04; O -0.29 -2.12 1.48; O 2.40 0.37 1.10; O -2.13 1.21 -1.28; O 0.57 2.68 -0.70; Zn -1.17 -2.62 -0.30; Zn 2.13 2.09 0.30; O -2.72 -1.49 0.36; O -0.37 0.16 -3.46; O 2.58 0.09 -2.34", "its_own_atoms'_wavenumbers_cm⁻¹": [1102, 475, 324, 258, 207, 153], "highest_filled_Kohn–Sham_level,_where_it's_over_the_valence_edge_and_lies_at_the_defect,_from_the_conduction_edge_eV": {"r²SCAN": -0.4, "HSE06": -1.59, "DD-PBE0": -2.28, "HSE06, relaxed": -1.51}, "formation_energy_eV": {"r²SCAN": 0.06, "HSE06": 0.34, "DD-PBE0": 0.02, "HISS": -0.27, "HSE06, relaxed": 0.29}, "of_which_the_images'_correction_in_r²SCAN_eV": 0.1, "to_add_for_a_free_energy_eV": {"against": "0.2 bar of O₂", "100 °C": 0.71}}, {"charge": "−2", "starting_structures": "40", "it_is": "a peroxide ion", "bonds": ["O–O at 1.501 Å"], "its_anions": [{"atom": "O", "its_metals_(and_how_many_O_each_has)": "Zn at 1.94 Å (3 O), Zn at 1.98 Å (3 O)", "Bader_charge_e": -0.7}, {"atom": "O", "its_metals_(and_how_many_O_each_has)": "Zn at 2.10 Å (4 O), Zn at 2.19 Å (4 O), Zn at 2.24 Å (4 O)", "Bader_charge_e": -0.73}], "from_the_chosen_site_Å": 4.65, "film's_change": {"furthest_move": "Zn by 0.48 Å", "bonds_broken": "1 Zn–O"}, "atoms_within_3.5_Å_xyz": "O -0.19 0.41 0.60; O 0.19 -0.41 -0.60; Zn -2.13 0.45 0.58; Zn 0.80 -0.42 2.12; Zn -0.17 1.37 -1.84; Zn 2.24 -0.80 -0.47; Zn -0.91 -2.34 -0.28; O 2.42 0.40 1.14; O -0.17 -2.12 1.67; O -2.11 1.18 -1.29; O 0.64 2.73 -0.74; Zn 2.13 2.10 0.31; O -2.63 -1.48 0.41; O -0.30 0.19 -3.45", "its_own_atoms'_wavenumbers_cm⁻¹": [837, 565, 370, 350, 310, 191], "highest_filled_Kohn–Sham_level,_where_it's_over_the_valence_edge_and_lies_at_the_defect,_from_the_conduction_edge_eV": {"r²SCAN": -0.16, "HSE06": -1.27, "DD-PBE0": -1.95, "HISS": -2.19, "HSE06, relaxed": -1.29}, "formation_energy_eV": {"r²SCAN": 0.19, "HSE06": 0.26, "DD-PBE0": -0.36, "HISS": -0.81, "HSE06, relaxed": 0.2}, "of_which_the_images'_correction_in_r²SCAN_eV": 0.39, "to_add_for_a_free_energy_eV": {"against": "0.2 bar of O₂", "100 °C": 0.76}}], "between_the_charges'_forms_in_r²SCAN_Å": {"0 and −1": 1.8, "0 and −2": 1.8, "−1 and −2": 0.1}, "levels_from_the_conduction_edge_eV": {"(0/−2)": {"r²SCAN": -0.25, "HSE06": -0.52, "DD-PBE0": -0.82, "HISS": -1.02, "HSE06, relaxed": -0.52}, "(0/−1)": {"r²SCAN": -0.62, "HSE06": -0.96, "DD-PBE0": -1.27, "HISS": -1.5, "HSE06, relaxed": -0.95}, "(−1/−2)": {"r²SCAN": 0.12, "HSE06": -0.08, "DD-PBE0": -0.38, "HISS": -0.54, "HSE06, relaxed": -0.1}}, "correlation_energy_U,_the_second_electron's_level_less_the_first's_eV": {"r²SCAN": 0.75, "HSE06": 0.88, "DD-PBE0": 0.89, "HISS": 0.96, "HSE06, relaxed": 0.86}, "stablest_of_these_charges_at_the_conduction_edge,_before_any_hop": {"r²SCAN": "−1", "HSE06": "−2", "DD-PBE0": "−2", "HISS": "−2", "HSE06, relaxed": "−2"}, "those_methods_agree_on_it": false, "notes": ["At charge −2, in r²SCAN, the highest filled level lies over the conduction edge or within 0.3 eV of it, so in a larger cell the band may take its electrons."], "note_on_the_runs": "A run of rough relaxations has up to four, with the time of all and the steps of the longest.", "run_times": ["rough r²SCAN relaxations of a search, in our DFT code, 8 runs (156 to 158 atoms): 36 to 1,557 s each on 8 vCPUs (AMD EPYC, AMD EPYC 9755).", "rough r²SCAN relaxations of a search, in our DFT code, 27 runs (156 to 158 atoms): 63 to 1,438 s each on 4 vCPUs (AMD EPYC, Intel Xeon).", "relaxations with a learned potential, and not DFT, 2 runs (158 atoms): 6 s each on one shared H100.", "r²SCAN relaxation and single point, in our DFT code (158 atoms): 444 s on 16 vCPUs (Intel Xeon).", "single points in HSE06, DD-PBE0, HISS, with the search for lower states, in our DFT code, 3 runs (158 atoms): 39 to 184 s each on one H100.", "HSE06 relaxation and single point, in our DFT code, 3 runs (158 atoms): 42 to 80 s each on one H100.", "r²SCAN force constants by finite differences, in our DFT code, 4 runs (156 to 158 atoms): 210 to 2,408 s each on 8 vCPUs (AMD EPYC, Intel Xeon).", "r²SCAN relaxation and single point, in our DFT code, 3 runs (156 to 158 atoms): 125 to 313 s each on 8 vCPUs (AMD EPYC).", "the molecule O₂ in each method, in our DFT code (2 atoms): 65 s on one H200.", "single points in HSE06, DD-PBE0, HISS, with the search for lower states, in our DFT code (156 atoms): 35 s on one H200.", "HSE06 relaxation and single point, in our DFT code (156 atoms): 18 s on one H200.", "single points in r²SCAN, HSE06, DD-PBE0, HISS, with the search for lower states, in our DFT code (156 atoms): 93 s on one H200.", "single points in HSE06, with the search for lower states, in our DFT code (156 atoms): 37 s on one H200."]}